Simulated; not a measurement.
{"formula": "Hf2PtGe2", "space_group": "C2/m", "property": "electric field gradients and quadrupole couplings", "method": {"name": "r²SCAN", "program": "dft", "known_error": "These runs use's own PAW data, which differ from the ground state's."}, "notes": ["The gradients are for atoms at rest. Vzz is the tensor's principal value of largest size. A coupling is the size of eQVzz/h, for the isotope's tabulated quadrupole moment Q (Stone, IAEA, INDC(NDS)-0833, 2021). A site's number counts its element's sites in the structure's order.", "Spin–orbit coupling is left out, which can move the gradients at and beside Hf and Pt. In our tests it moved some heavy elements' by next to nothing, and Bi's in Bi₂Se₃ by over half.", "We haven't compared a gradient at Pt with measurement, so the known error doesn't cover it."], "caution": "Some of these results are doubtful; see the notes after them.", "values": {"sites": {"Hf1": {"Vzz_1e21_V_per_m2": -12.1, "asymmetry": 0.6, "isotope": "177Hf", "quadrupole_coupling_size_MHz": 989, "highest_NQR_line_MHz": 204}, "Hf2": {"Vzz_1e21_V_per_m2": -5.8, "asymmetry": 0.73, "isotope": "177Hf", "quadrupole_coupling_size_MHz": 473, "highest_NQR_line_MHz": 95.6}, "Pt": {"Vzz_1e21_V_per_m2": 11.8, "asymmetry": 0.23, "Vzz_axis": "at 62° to its shortest bond (to Ge)"}, "Ge1": {"Vzz_1e21_V_per_m2": 7.9, "asymmetry": 0.36, "isotope": "73Ge", "quadrupole_coupling_size_MHz": 37.4, "highest_NQR_line_MHz": 6.17}, "Ge2": {"Vzz_1e21_V_per_m2": 4.8, "asymmetry": 0.94, "isotope": "73Ge", "quadrupole_coupling_size_MHz": 22.8, "highest_NQR_line_MHz": 3.51}}}, "structure": {"cell": {"a": 9.999, "b": 4.048, "c": 9.825, "beta": 117.1}, "sites": [["Hf", "4i", 0.0091, 0, 0.1832], ["Hf", "4i", 0.1808, 0, 0.604], ["Pt", "4i", 0.2863, 0, 0.1682], ["Ge", "4i", 0.3602, 0, 0.9475], ["Ge", "4i", 0.455, 0, 0.6101]], "relaxed_in": "r²SCAN", "starting_structure": "a guess, made by putting other elements into a known structure and scaling its cell"}, "ground_state": {"method": "r²SCAN", "program": "dft", "energy_above_hull_meV_per_atom": 114, "magnetic_order": "none"}, "notes_on_the_results": {"notes": ["By Löwdin's projections in the DFT code, Pt's d orbitals hold 8.91 electrons, and dxy + dx²−y² − (dxz + dyz)/2 − dz² is −0.01, with z along the axis of Vzz. These counts move charge from anions to cations, so they compare only between sites with like neighbours, and to about 0.03 electron. A positive imbalance makes Vzz more positive, but uneven p orbitals, which aren't counted, often outweigh it.", "The gradient at Pt is what is left of large parts that cancel.", "At Hf1, Hf2, Ge1 and Ge2, a coarser mesh of k-points may change the gradient by up to a quarter, or by 0.04 × 10²¹ V/m² where it is small.", "Where the asymmetry is near 1, Vzz's sign and axis say little."]}, "run_times": {"this_property": ["r²SCAN single point with electric field gradients (10 atoms, 2,400 k-points): 52 s on 16 vCPUs (Intel Xeon).", "r²SCAN single point with electric field gradients on a coarser k-mesh as a check (10 atoms, 1,024 k-points): 48 s on 16 vCPUs (Intel Xeon).", "r²SCAN single point (10 atoms, 540 k-points): 37 s on 16 vCPUs (Intel Xeon).", "Together these used 37 vCPU-minutes."]}}